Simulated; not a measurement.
{"film": "amorphous In–Ga–Zn oxide (In:Ga:Zn = 1:4:1)", "defect": "one added H", "method": "Plane-wave PAW DFT in VASP 6.6.1, with the potentials In_d, Ga_d_GW, Zn, O and H, at 450 eV, in a periodic amorphous cell of about 72 metal atoms, made self-consistent at the one k-point (¼, ¼, ¼). Each run begins with a rough one in PBEsol, which in a charged cell gives a BRMIX warning, as it starts from neutral atoms. Every run is a single point at a structure that r²SCAN relaxed in our DFT code, in a cell that a learned potential had quenched. A defect's structure is a minimum from a search about one site. It needn't be the lowest there, nor its charge the stable one. The cell has one defect for about 100 O, and a uniform background cancels any charge. Its O are matched to the perfect film's by the least movement, which also names any vacant site, and a distance from the defect is from the nearest of that site and its H. r²SCAN and LAK are meta-GGAs, and HSE06 is a screened hybrid. A quadrupole coupling, as NMR sees it, is C_Q = eQV_zz/h, where V_zz is the largest principal value in size of the electric field gradient at the nucleus, with the atoms at rest and no spin. η is that tensor's asymmetry, from 0 to 1, and near 1 the sign of C_Q means little. Q is 2.85783 for ²H, −25.58 for ¹⁷O, 772 for ¹¹⁵In, 107 for ⁷¹Ga and 122 for ⁶⁷Zn, in mb (Pyykkö, Mol. Phys. 116, 1328, 2018), the last good to 8%. The cores are frozen, so their polarisation is left out. The atoms described are any H, any hydroxyl's O, the nearest metal to any H on metal and, where electrons are trapped, the nearby metal or pair of metals whose spheres gain most s electrons in r²SCAN. Beside an H, those must also match the metals that hold the electrons in our DFT code. If that leaves no O or no metal, the most changed one is added, which is that within 4 Å whose 1s level the defect moves most, up or down. In, Ga and Zn count as bonded to O within 2.65, 2.35 and 2.5 Å, and to H within 2.45, 2.2 and 2.25, and H to O within 1.3.", "film's_making": "The film is modelled by 8 cubic, periodic and stoichiometric cells of 174 atoms, with no surface and no hydrogen of their own. A learned potential cooled each from a melt, at 10 K/ps from 1,900 to 700 K, at no pressure. r²SCAN relaxed the cells to zero pressure, though a cube keeps a shear stress of about 1 GPa, and aged them: it put a vacancy (neutral, and +2) or a proton at each O, or a hydride beside each metal atom, relaxed, undid that and relaxed again, and kept any form that was over 0.04 eV lower with no O–O or metal–metal bond. A wider search can still find lower ones. A sputtered or ALD film isn't made so, and its structure may differ.", "known_errors": "Against PySCF's r²SCAN with all electrons in 11 small molecules, the gradients at In, Ga and Zn were on average 10 to 12% too small with the usual potentials, and 2 to 4% with semicore ones, which free the next s and p shells. With either they were about 4% too small at O, and 3% too large at H. In four cells of amorphous InGaZnO₄, semicore potentials raised In's by 10%, Ga's by 9% and Zn's by 4%. No value here is corrected for that. In five defects' cells with the usual potentials, a cutoff of 600 eV or four k-points moved an element's in r²SCAN by under 1% on average. No larger cell was tried, and no second code has repeated a film.", "lab_check": "Against seven measured couplings of Zn, Ga and O in crystalline oxides and hydroxides, r²SCAN's median miss was 20%, which misses our bar of 15%, LAK's 20% and HSE06's 18%. r²SCAN's were 20 to 26% too small at three Ga, 43% at the one Zn, and up to 17% too large at three O. With semicore potentials, which we tried afterwards, its median miss was 18%. We found none at In or H, or in a film.", "series": "Quadrupole couplings: added H atoms in amorphous In–Ga–Zn oxide (In:Ga:Zn = 1:4:1)", "cell": {"name": "cell 5, site 133", "atoms_with_no_defect": "In12 Ga48 Zn12 O102", "side_Å": 12.86, "film's_density_g/cm³": 5.53}, "charge": "+1", "hydrogen_is": "a hydroxyl", "atoms_within_4_Å_of_the_defect_or_described_below,_by_their_numbers_in_this_cell,_xyz_in_Å": "H 174: 0.00 0.00 0.00; O 92: -0.52 -0.63 -0.56; O 84: 0.73 1.18 0.81; Zn 66: -0.01 0.32 2.52; Ga 55: -0.81 2.34 0.60; Ga 35: -1.93 -1.75 -0.18; Zn 70: 0.03 -1.34 -2.27; Ga 51: 2.38 1.21 -0.10; O 133: -0.75 2.50 -1.31; O 75: 1.44 -1.60 1.99; O 161: 2.99 -0.51 -0.37; Ga 58: 2.46 -2.02 0.51; O 111: -1.26 1.81 2.36; O 170: 2.10 1.80 -1.84; O 98: -3.00 -0.92 1.21; O 102: -1.18 -3.17 0.90; O 160: -2.79 2.12 0.11; O 107: 1.71 -0.93 -2.98; O 116: -1.02 -2.96 -1.74; O 90: 1.46 -3.33 -0.30; O 153: -0.81 -1.23 3.36; O 104: -3.24 -1.17 -1.40; O 166: -1.25 -0.38 -3.53; Zn 65: -0.10 -2.82 2.55; Ga 59: 0.79 3.06 -2.17; Zn 60: -1.35 1.57 -3.34; Ga 22: -3.82 0.75 0.82", "nuclei": [{"nucleus": "²H of atom 174", "is": "a hydroxyl's H", "neighbours_(and_how_many_O_each_metal_has)": "nearest O at 0.993 and 1.61 Å; its O has Ga at 1.84 Å (5 O), Zn at 1.93 Å (4 O)", "C_Q_MHz": {"r²SCAN": 0.199, "LAK": 0.197, "HSE06": 0.199}, "η": {"r²SCAN": 0.1, "LAK": 0.1, "HSE06": 0.1}}, {"nucleus": "¹⁷O of atom 92", "is": "a hydroxyl's O", "neighbours_(and_how_many_O_each_metal_has)": "Ga at 1.84 Å (5 O), Zn at 1.93 Å (4 O); H at 0.993 Å", "from_the_defect_Å": 0.99, "in_the_perfect_film": "Ga at 1.82 Å (5 O), Zn at 1.92 Å (4 O), Zn at 2.03 Å (5 O)", "moved_from_there_Å": 0.38, "in_the_perfect_film_in_r²SCAN": {"C_Q_MHz": 4.66, "η": 0.47}, "C_Q_MHz": {"r²SCAN": 6.36, "LAK": 6.15, "HSE06": 6.52}, "η": {"r²SCAN": 0.81, "LAK": 0.88, "HSE06": 0.81}}, {"nucleus": "⁷¹Ga of atom 35", "is": "the most changed metal within 4 Å", "neighbours": "O at 1.84, 1.88, 1.93, 1.94 and 2.17 Å; nearest metal Zn at 2.90 Å", "from_the_defect_Å": 2.62, "in_the_perfect_film": "O at 1.82, 1.88, 1.95, 1.98 and 2.14 Å; nearest metal Zn at 2.76 Å", "moved_from_there_Å": 0.05, "in_the_perfect_film_in_r²SCAN": {"C_Q_MHz": -13.7, "η": 0.86}, "C_Q_MHz": {"r²SCAN": 14.3, "LAK": -14.4, "HSE06": 14.9}, "η": {"r²SCAN": 0.97, "LAK": 1.0, "HSE06": 0.97}}], "other_atoms_within_4_Å": {"columns": "the atom (and its neighbours), its distance from the defect in Å, C_Q in MHz in the perfect film in r²SCAN, the same here in r²SCAN, LAK and HSE06, and η here in r²SCAN", "rows": ["O 84 (Ga2Zn) 1.61 4.79 4.10 3.82 4.27 0.88", "Zn 66 (5 O) 2.54 17.6 -20.0 -20.4 -20.8 0.95", "Ga 55 (5 O) 2.55 -16.3 -14.6 -14.8 -15.1 0.61", "Zn 70 (4 O) 2.63 -29.7 -22.8 -22.9 -24.0 0.40", "Ga 51 (4 O) 2.67 10.9 7.2 7.1 7.4 0.61", "O 133 (Ga3Zn) 2.92 3.92 3.95 3.70 4.10 0.65", "O 75 (Ga2Zn2) 2.93 -2.72 3.24 3.03 3.40 0.73", "O 161 (Ga2Zn) 3.05 5.83 5.76 5.37 5.94 0.46", "Ga 58 (4 O) 3.23 11.1 8.4 8.4 8.8 0.95", "O 111 (Ga2Zn) 3.23 -4.72 -3.59 -3.36 -3.76 0.89", "O 170 (InGa3) 3.32 3.85 4.02 3.83 4.16 0.59", "O 98 (Ga3) 3.36 5.84 5.92 5.64 6.09 0.34", "O 102 (Ga3Zn) 3.50 -2.81 -3.33 -3.24 -3.42 0.12", "O 160 (Ga3) 3.50 -6.03 5.64 5.26 5.88 0.96", "O 107 (Ga2Zn) 3.56 6.78 6.36 6.07 6.48 0.36", "O 116 (Ga3Zn) 3.58 -3.15 -2.57 -2.41 -2.69 0.88", "O 90 (Ga3) 3.65 4.79 4.77 4.44 4.98 0.74", "O 153 (GaZn2) 3.67 5.24 5.44 5.07 5.58 0.55", "O 104 (Ga3) 3.72 5.06 5.27 4.95 5.45 0.58", "O 166 (Ga2Zn2) 3.76 -2.01 -2.03 -2.02 -2.05 0.43", "Zn 65 (5 O) 3.80 -14.6 10.6 10.8 10.9 0.92", "Ga 59 (4 O) 3.83 19.5 19.4 19.4 20.0 0.81", "Zn 60 (5 O) 3.93 -27.0 -27.9 -28.2 -29.0 0.74", "Ga 22 (4 O) 3.98 13.1 12.3 12.3 12.8 0.77"]}, "run_times": ["r²SCAN ground state, with core levels and field gradients, in VASP, 2 runs (174 to 175 atoms): 339 to 490 s each on 16 vCPUs (AMD EPYC, Intel Xeon).", "LAK ground state, with core levels and field gradients, in VASP (175 atoms): 962 s on 16 vCPUs (Intel Xeon).", "HSE06 ground state, with core levels and field gradients, in VASP (175 atoms): 2,252 s on 16 vCPUs (Intel Xeon)."]}